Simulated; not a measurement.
{"property": "charge levels of a point defect", "host": "bulk 2H-MoS₂", "formula": "MoS2", "space_group": "P6_3/mmc", "defect": "a vacancy of Mo", "symbol": "v_Mo", "method": "The defects' values and the gaps are calculated by DFT, and not measured. The main ones are the hybrid HSE06's, with r²SCAN's beside them where those were obtained. The program is the DFT code, a plane-wave PAW code, at 420 eV, with one mean-value k-point in each supercell. In every functional the cell is held at the measured lattice, and the host's sites and the distances between them are r²SCAN's. At each charge r²SCAN relaxed many starts in the small cell (sites, bonds made or broken, spins and random moves), and the best of those in the main cell. HSE06 then relaxed the best few at the charges that might be stable, with further starts where a carrier might settle on one atom. Charged cells have Kumagai and Oba's correction (Phys. Rev. B 89, 195205), by our own code, with the static permittivity. Band edges are the perfect crystal's in the same functional, a hybrid's from a coarse mesh plus r²SCAN's change to a fine one, and they aren't shifted to the measured gap. As a check of the size, r²SCAN's lowest structures were relaxed again in the large cell. There is no spin–orbit coupling, dispersion term or vibrational energy. Each run's spin is collinear and fixed. Open shells with no net spin were tried only on dangling bonds in a covalent crystal, or where some moments had turned over by themselves. Holes on separate anions were mostly tried only with parallel spins, so their net spin is undecided.", "known_error": "Against 60 measured levels of pairs, most of them in Si and none a deep one in an oxide, this method's HSE06 missed by 0.09 eV on average and by at most 0.42, so close levels or spins may be in the wrong order, and 14 of the 60 came out metastable or at or beyond a band's edge. Against 18 measured binding energies HSE06 missed by 0.21 eV on average and by at most 0.74, nearly always binding too strongly. Other functionals' values weren't checked against measurements. Levels in wide-gap oxides and nitrides are probably less sure, since they move with the share of exact exchange. The large cell moved about 95% of r²SCAN's levels and bindings by 0.09 eV or less, though it tends to move a layered host's further. Searching 61 defects again, with three times the random moves, found a lower state in HSE06 for 5 of them, by 0.2 to 0.5 eV, and at 7 of 183 stable charges.", "definitions": "Each charge has the lowest sites, shape and spin that were found for it, so a level may join states on unlike sites. Levels are thermodynamic. Stable charges, structures and unlabelled values are HSE06's. A level at or just beyond an edge is of a localised state, and may lie inside the real gap, above all where HSE06's is too narrow. Another functional's values are for the same charges, from its own valence band, and may lie outside its own gap. They're left out where no such state was obtained in it, or its lowest isn't counted. A state isn't counted if a carrier has over 30% of its weight spread on the far half of the atoms, so shallow, hydrogen-like levels are missing, and such a donor or acceptor shows as charged across the gap. Nor is one in which the host breaks down at an extreme charge, by joining its anions with more holes than the parts bring or by further atoms leaving their sites, though most that have a milder charge's shape do count, as do most pairs with v_O at +2. Such states weren't searched in full. A state's energy is its cell's less the perfect cell's, with its electrons exchanged at the valence band's top and no reservoir for its atoms. Its nearest atoms are in Å from its middle. An atom's moment is the spin in its share of the cell, which can be a neighbour's dangling bond's. A small v is a vacancy.", "notes_with_values_in_HSE06_unless_they_name_another_method": ["Some of these results are doubtful; see the notes after them."], "band_gap_eV": {"HSE06": 1.44, "r2SCAN": 1.0}, "stable_charges_in_HSE06": [0, -1, -2, -3], "charge_transition_levels": [{"transition": "(0/-1)", "above_valence_band_eV": {"HSE06": 0.2, "r2SCAN": 0.05, "r2SCAN_in_the_large_cell": 0.05}, "below_conduction_band_in_HSE06_eV": 1.24}, {"transition": "(-1/-2)", "above_valence_band_eV": {"HSE06": 0.82, "r2SCAN": 0.49, "r2SCAN_in_the_large_cell": 0.44}, "below_conduction_band_in_HSE06_eV": 0.62}, {"transition": "(-2/-3)", "above_valence_band_eV": {"HSE06": 1.42, "r2SCAN": 1.02, "r2SCAN_in_the_large_cell": 0.94}, "below_conduction_band_in_HSE06_eV": 0.02}], "states": [{"method": "HSE06", "charge": 1, "stable_for_fermi_levels_eV": null, "net_spin_μB": 3, "structure": "A 6-fold site of Mo is empty. Its largest moments, in μB, are 0.41 on S, 0.41 on S, 0.39 on S, 0.39 on S, 0.38 on S and 0.36 on S.", "energy_eV": {"HSE06": 4966.375}, "of_which_Kumagai_Oba_correction_eV": -0.078}, {"method": "HSE06", "charge": 0, "stable_for_fermi_levels_eV": [0.0, 0.2], "net_spin_μB": 0, "structure": "A 6-fold site of Mo is empty. Of the host's other atoms, these have drawn together: S–S from 3.11 to 2.05 Å. Its largest moments, in μB, are 0.55 on Mo, -0.54 on Mo, -0.26 on Mo and 0.25 on Mo. With opposed moments it may be a broken-symmetry stand-in, in which case the true spin state and the gaps to other spins may differ.", "energy_eV": {"HSE06": 4965.82}, "of_which_Kumagai_Oba_correction_eV": 0, "nearest_atoms": ["S 0.01 1.46 1.02", "S 0.00 1.46 -1.02", "S 1.70 -0.98 1.53", "S -1.70 -0.98 -1.54", "S -1.73 -0.97 1.56", "S 1.73 -0.97 -1.56", "Mo 1.68 -2.72 0.01", "Mo -1.67 -2.73 0.00", "Mo -3.23 -0.04 0.02", "Mo 3.23 -0.04 -0.02", "Mo -1.67 2.83 0.00", "Mo 1.68 2.84 -0.01"], "next_state_found": {"method": "HSE06", "higher_by_eV": {"HSE06": 0.0}, "net_spin_μB": 2, "structure": "A 6-fold site of Mo is empty. Of the host's other atoms, these have drawn together: S–S from 3.11 to 2.06 Å. Its largest moments, in μB, are 0.58 on Mo, 0.57 on Mo, 0.27 on Mo and 0.27 on Mo."}}, {"method": "HSE06", "charge": -1, "stable_for_fermi_levels_eV": [0.2, 0.82], "net_spin_μB": 1, "structure": "A 6-fold site of Mo is empty. Of the host's other atoms, these have drawn together: S–S from 3.11 to 2.03 Å. Its largest moments, in μB, are 0.58 on Mo, 0.58 on Mo, -0.23 on Mo and -0.22 on Mo.", "energy_eV": {"HSE06": 4966.019}, "of_which_Kumagai_Oba_correction_eV": 0.332, "nearest_atoms": ["S 0.00 1.46 1.01", "S 0.00 1.46 -1.02", "S 1.70 -0.95 1.53", "S 1.71 -0.95 -1.53", "S -1.71 -0.96 -1.53", "S -1.71 -0.96 1.54", "Mo 1.65 -2.73 0.00", "Mo -1.65 -2.73 0.00", "Mo 3.23 -0.04 0.00", "Mo -3.23 -0.05 0.00", "Mo -1.67 2.84 0.00", "Mo 1.67 2.84 0.00"], "next_state_found": {"method": "HSE06", "higher_by_eV": {"HSE06": 0.17}, "net_spin_μB": 3, "structure": "A 6-fold site of Mo is empty. Of the host's other atoms, these have drawn together: S–S from 3.11 to 2.05 Å. Its largest moments, in μB, are 0.72 on Mo, 0.72 on Mo, 0.38 on Mo, 0.37 on Mo, 0.24 on Mo and 0.23 on Mo."}}, {"method": "HSE06", "charge": -2, "stable_for_fermi_levels_eV": [0.82, 1.42], "net_spin_μB": 0, "structure": "A 6-fold site of Mo is empty. Of the host's other atoms, these have drawn together: S–S from 3.11 to 2.02 Å.", "energy_eV": {"HSE06": 4966.834}, "of_which_Kumagai_Oba_correction_eV": 0.931, "nearest_atoms": ["S 0.00 1.40 -1.01", "S 0.00 1.40 1.01", "S 1.71 -0.96 1.53", "S 1.71 -0.97 -1.53", "S -1.72 -0.97 -1.52", "S -1.72 -0.97 1.53", "Mo 1.69 -2.71 0.00", "Mo -1.70 -2.71 0.00", "Mo 1.69 2.77 0.00", "Mo -1.69 2.76 0.00", "Mo 3.25 0.01 0.00", "Mo -3.26 0.01 0.00"], "next_state_found": {"method": "HSE06", "higher_by_eV": {"HSE06": 0.09}, "net_spin_μB": 2, "structure": "A 6-fold site of Mo is empty. Of the host's other atoms, these have drawn together: S–S from 3.11 to 2.03 Å. Its largest moments, in μB, are 0.64 on Mo, 0.63 on Mo, 0.25 on Mo and 0.23 on Mo."}}, {"method": "HSE06", "charge": -3, "stable_for_fermi_levels_eV": [1.42, 1.44], "net_spin_μB": 1, "structure": "A 6-fold site of Mo is empty. Its largest moments, in μB, are 0.37 on Mo, 0.33 on Mo, 0.27 on Mo, 0.26 on Mo, -0.21 on Mo and -0.19 on Mo.", "energy_eV": {"HSE06": 4968.253}, "of_which_Kumagai_Oba_correction_eV": 1.843, "nearest_atoms": ["S -1.63 -0.94 -1.51", "S -1.63 -0.94 1.51", "S 1.68 -0.96 1.52", "S 1.69 -0.97 -1.53", "S 0.00 1.96 -1.52", "S 0.00 1.97 1.52", "Mo -1.64 -2.73 0.00", "Mo -3.18 -0.04 0.00", "Mo 3.20 -0.10 0.00", "Mo 1.65 -2.76 0.00", "Mo 1.51 2.85 0.00", "Mo -1.58 2.82 0.00"], "next_state_found": {"method": "HSE06", "higher_by_eV": {"HSE06": 0.05}, "net_spin_μB": 1, "structure": "A 6-fold site of Mo is empty. Of the host's other atoms, these have drawn together: S–S from 3.11 to 2.02 Å. Its largest moments, in μB, are 0.34 on Mo, 0.31 on Mo, 0.24 on Mo, 0.20 on Mo, -0.16 on Mo and -0.14 on Mo."}}, {"method": "HSE06", "charge": -4, "stable_for_fermi_levels_eV": null, "net_spin_μB": 0, "structure": "A 6-fold site of Mo is empty.", "energy_eV": {"HSE06": 4970.074}, "of_which_Kumagai_Oba_correction_eV": 2.963}], "search": {"charges_tried": [-6, -5, -4, -3, -2, -1, 0, 1, 2], "r2SCAN_relaxations_in_the_small_cell": 452, "r2SCAN_relaxations_in_the_main_cell": 45, "HSE06_relaxations": 23}, "host_crystal": {"lattice": "measured (Physical Review B 65, 0921051, 2002), with the atoms relaxed in r²SCAN", "primitive_cell_Å": ["3.1690 0.0000 0.0000", "-1.5845 2.7444 0.0000", "0.0000 0.0000 12.3240"], "atoms_Å": ["Mo 0.0000 1.8296 3.0810", "Mo 1.5845 0.9148 9.2430", "S 0.0000 1.8296 7.6898", "S 1.5845 0.9148 4.6342", "S 1.5845 0.9148 1.5278", "S 0.0000 1.8296 10.7962"], "static_permittivity_in_r2SCAN_xx_yy_zz": [14.9, 14.9, 6.0], "supercells": {"small": {"atoms": 72, "nearest_image_Å": 11}, "main": {"atoms": 120, "nearest_image_Å": 12.7, "matrix": [[4, 0, 0], [0, -1, -1], [3, 5, 0]], "k_point": [0.23, 0.27, 0.25]}, "large": {"atoms": 240, "nearest_image_Å": 17.6}}}, "notes_on_the_results": {"notes_with_values_in_HSE06_unless_they_name_another_method": ["v_Mo(0) has another spin within 0.1 eV, so its spin is undecided.", "v_Mo(-2) has another spin within 0.1 eV, so its spin is undecided.", "v_Mo(-3) fits a point charge poorly, so its correction may be off by 0.2 eV, by a rough estimate."]}, "run_times": ["search of many r²SCAN relaxations, four at a time, in the small cell, 9 runs (71 atoms): 355 to 1,766 s each on 16 vCPUs (AMD EPYC).", "r²SCAN relaxation, in the main cell, 46 runs: 59 to 525 s each on 8 vCPUs (AMD EPYC).", "HSE06 band edges, in the primitive cell (6 atoms): 14 s on 32 vCPUs (AMD EPYC).", "r²SCAN band edges, in the primitive cell, 2 runs (6 atoms): 10 s each on 32 vCPUs (AMD EPYC).", "HSE06 relaxation, in the main cell, 24 runs: 6 to 38 s each on one H100.", "r²SCAN relaxation, in the large cell: 50 s on 32 vCPUs (AMD EPYC).", "r²SCAN relaxation, in the large cell, 6 runs: 6 to 20 s each on one H100."]}